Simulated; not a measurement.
{"formula": "BiCoSeO6", "space_group": "P-31c", "property": "electronic permittivity and Born charges", "method": {"name": "HSE06 perturbation theory, with the ions held, on the structure from r²SCAN+U (U = 2.3 eV on Co)", "program": "dft", "known_error": "In our tests of HSE06 on 19 crystals without moments, the electronic permittivity was typically 2% from the measured one, and at worst 35% too low."}, "notes": ["The indices and the reflectance, at normal incidence, hold well below the gap and above the vibrations, and the polarisability is by Clausius and Mossotti's relation. A single permittivity is a mean over directions, and the single index and the reflectance follow from the mean electronic permittivity. The principal indices are listed lowest first, and the birefringence is their spread.", "Tensors have x along a and y in the plane of a and b, and a Born tensor is that of the atom at its site's listed position, with a row for each direction of the field.", "The structure's stability wasn't tested in HSE06.", "The values leave out spin–orbit coupling.", "The remaining notes are on the crystal's structure and ground state.", "In a compound of low-spin Fe, Co or Ni without moments, the gap in r²SCAN+U can be too wide as well as too narrow.", "With spin–orbit coupling a gap in r²SCAN+U is usually too narrow, so it needn't be nearer the real one than the gap without."], "structure": {"cell": {"a": 4.902, "c": 10.017}, "sites": [["Bi", "2b", 0, 0, 0], ["Co", "2c", "1/3", "2/3", 0.25], ["Se", "2d", "2/3", "1/3", 0.25], ["O", "12i", 0.0131, 0.3821, 0.6477]], "relaxed_in": "r²SCAN+U (U = 2.3 eV on Co)", "starting_structure": "a guess, made by putting other elements into another crystal's structure, and relaxing or resizing it with learned potentials"}, "values": {"electronic_permittivity": 5.32, "refractive_index": 2.31, "principal_refractive_indices": [2.266, 2.327, 2.327], "birefringence": 0.061, "reflectance_below_the_gap": 0.156, "electronic_polarisability_Å3_per_formula_unit": 14.7, "electronic_permittivity_tensor": [[5.41, 0, 0], [0, 5.41, 0], [0, 0, 5.13]], "born_charges_e": [{"site": "Bi", "mean": 5.39, "tensor": [[4.7, 0.04, 0], [-0.04, 4.7, 0], [0, 0, 6.76]]}, {"site": "Co", "mean": 2.29, "tensor": [[2.57, 0, 0], [0, 2.57, 0], [0, 0, 1.73]]}, {"site": "Se", "mean": 5.26, "tensor": [[5.7, 0, 0], [0, 5.7, 0], [0, 0, 4.38]]}, {"site": "O", "mean": -2.16, "tensor": [[-2.12, 0.04, 0.74], [-0.1, -2.2, -1.03], [0.44, -1.04, -2.15]]}]}, "ground_state": {"method": "r²SCAN+U", "program": "dft", "energy_above_hull_meV_per_atom": 38, "magnetic_order": "none"}, "run_times": {"this_property": ["HSE06 single point (18 atoms, 32 k-points): 15 s on 16 vCPUs (AMD EPYC).", "HSE06 DFPT permittivity and Born charges with their ground state (18 atoms, 32 k-points, further k-points of its own for the field's response): 68 s on 16 vCPUs (AMD EPYC).", "Together these used 22 vCPU-minutes."]}}